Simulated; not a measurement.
{"series": "the passivants of one O vacancy (at O232, a vacancy of O) in a stack of SiO₂ on the polar faces of 4H-SiC, by the passivant", "what_changes": "the passivant", "about": "These values are gathered from the members' own records, and the series may have further members that aren't given here. A pair of members is compared in the methods that have both. The methods disagree on it if two put it in opposite orders, each by more than any stated margin, and it's otherwise too close to tell if one is within that margin. Signs are counted likewise. A percentage is null where the mean size is within the margin. Agreement between methods doesn't show that they're right.", "quantities": [{"quantity": "the binding energy against the free atoms or radicals, in eV, with the Fermi level at mid-gap in 4H-SiC", "methods_and_checks": ["Plane-wave PAW DFT, with waves that fade out about a cutoff of 510 eV and end at 561, the one k-point (¼, ¼, ¼) and 0.01 eV of Gaussian smearing. The meta-GGA r²SCAN and the screened hybrid HSE06 each relaxed all the atoms, at a fixed lattice. The learned potential PET-MAD proposed the forms. Each defect is in its lowest held charge, and a group such as OH is whole unless a note says otherwise. A layer's band edges are calculated apart, in the same functional on a k-mesh, and lined up by the potential at its inner atoms. They are the bulk material's, and lack a thin layer's confinement, though a monolayer's are those of the lone sheet. A crystal's have r²SCAN's shift from spin–orbit coupling, which nothing else has, and a glass's lie in the tails of its bands. Against 10 measured activation energies of H₂'s reaction with dangling bonds and of the H's loss, with zero-point terms, HSE06 was 0.35 eV off on average (16% of their size). That missed our marks, but beat predicting no change between like cases. The others' mean misses were: HISS 0.36 eV (17%), r²SCAN 0.39 eV (18%). At the Si and Ge of a channel, its barriers counted from H₂ in the gas were on average 0.33 eV too low (21%), and its energies to free an H atom 0.48 eV too high (18%). Some of the measured barriers count from H₂ dissolved in the oxide, which could move that first error by 0.1 eV (6%) either way. Those are all in Si, SiGe, SiC or SiO₂, and no other material's, passivant's or step's energy was checked. r²SCAN's anharmonic X–H stretches were on average 2.6% from 12 measured ones, some of them on free surfaces. That failed our check, as it did no better between like cases than predicting no change. Against 10 measured levels of dangling bonds at Si and SiC under SiO₂, HSE06 was 0.58 eV off on average (28% of the gap). That failed our check, as it did no better between like cases than predicting no change. On Si its +1/0 levels were on average 0.31 eV too low (28%), and its 0/−1 levels 0.13 eV too high (12%). On SiC those of a C adatom over a second-layer C, which may not be the measured centre, were 2.01 eV too high (62%). On the hollow site, which was tried afterwards, its +1/0 level was 0.43 eV too low (13%), and its 0/−1 level 0.92 eV too high (28%). Against 46 measured levels of main-group defects in bulk crystals, placed in the middle of such stacks' channels, HSE06 gave a value for 43, and was 0.13 eV off on average (7% of the gap). That missed our marks, but beat predicting no change between like cases. Against 24 measured levels of transition metals placed likewise, HSE06 was 0.18 eV off on average (13% of the gap). That passed our check. Against 9 measured levels in insulators, which are less surely assigned, HSE06 gave a value for 7, and was 0.54 eV off on average (8% of the insulator's calculated gap), mostly too low. That missed our marks, but beat predicting no change between like cases. Against 36 measured valence offsets at insulators, HSE06 was 0.73 eV off on average (36% of their size), mostly too low. That missed our marks, but beat predicting no change between like cases. HSE06's isotropic hyperfine couplings were a median of 22% from 9 measured ones. That missed our marks, but beat predicting no change between like cases. For SiO₂ on the polar faces of 4H-SiC, the HSE06 barrier for holes from 4H-SiC into amorphous SiO₂, at its (0001) face, is 0.64 eV (23%) under the median of 4 laboratories' measurements, which span 1.1 eV. For SiO₂ on the polar faces of 4H-SiC, the HSE06 barrier for electrons from the valence edge of 4H-SiC into amorphous SiO₂, at its (0001) face, is 0.72 eV (12%) under one laboratory's measurement."], "members": [{"member": "2 F", "HSE06": 11.18, "HISS": 11.59, "r²SCAN": 11.63}, {"member": "2 H", "note": "In HSE06's charge +4 the passivant has left the vacancy's neighbours, and bonds only to O253 and O190. That charge's energies and levels are those of the open vacancy with the passivant beside it. In HSE06's charge +3 the passivant has left the vacancy's neighbours, and bonds only to O253 and O190. That charge's energies and levels are those of the open vacancy with the passivant beside it.", "HSE06": 5.9, "HISS": 6.13, "r²SCAN": 6.06}, {"member": "F", "note": "At mid-gap HSE06 has the charge 0 when bare, and +1 with the passivant. With the passivant: In charge +1 the atoms ended in different forms in HSE06 and r²SCAN, so part of their difference is one of structure.", "HSE06": 5.37, "HISS": 5.69, "r²SCAN": 5.4}, {"member": "H", "note": "At mid-gap HSE06 has the charge 0 when bare, and +1 with the passivant. In HSE06's charge +3 the passivant has left the vacancy's neighbours, and bonds only to O190. That charge's energies and levels are those of the open vacancy with the passivant beside it. In HSE06's charge +2 the passivant has left the vacancy's neighbours, and bonds only to O190. That charge's energies and levels are those of the open vacancy with the passivant beside it. With the passivant: In charge −1 the atoms ended in different forms in HSE06 and r²SCAN, so part of their difference is one of structure. With the passivant: In HSE06's charge −1 the defect's rebonding has left Si180 short of a bond, about 6 Å away and 1.4 Å into the 4H-SiC from interface 1, the Si face, (0001), of 4H-SiC under SiO₂. A carrier on such an atom counts as staying at the defect, but the place given and the model of the images don't follow it there. ", "HSE06": 2.72, "HISS": 2.95, "r²SCAN": 2.59}, {"member": "NH", "HSE06": 6.87, "HISS": 7.13, "r²SCAN": 6.98}], "agreement": {"margin": 0.05, "all methods": {"on_each_member's_sign": {"agree": 5, "disagree": 0}, "on_each_pair's_order": {"agree": 10, "disagree": 0}}, "HISS against HSE06": {"on_each_member's_sign": {"agree": 5, "disagree": 0}, "on_each_pair's_order": {"agree": 10, "disagree": 0}, "mean_difference": 0.29, "mean_absolute_difference_as_percent_of_the_mean_size": 4.5, "mean_absolute_difference_in_changes_between_members_as_percent_of_their_mean_size": 2.4}, "r²SCAN against HSE06": {"on_each_member's_sign": {"agree": 5, "disagree": 0}, "on_each_pair's_order": {"agree": 10, "disagree": 0}, "mean_difference": 0.124, "mean_absolute_difference_as_percent_of_the_mean_size": 2.7, "mean_absolute_difference_in_changes_between_members_as_percent_of_their_mean_size": 7.0}}}, {"quantity": "the energy that passivation takes up, in eV, with atoms exchanged with their elements and the Fermi level at mid-gap in 4H-SiC", "methods_and_checks": ["Plane-wave PAW DFT, with waves that fade out about a cutoff of 510 eV and end at 561, the one k-point (¼, ¼, ¼) and 0.01 eV of Gaussian smearing. The meta-GGA r²SCAN and the screened hybrid HSE06 each relaxed all the atoms, at a fixed lattice. The learned potential PET-MAD proposed the forms. Each defect is in its lowest held charge, and a group such as OH is whole unless a note says otherwise. A layer's band edges are calculated apart, in the same functional on a k-mesh, and lined up by the potential at its inner atoms. They are the bulk material's, and lack a thin layer's confinement, though a monolayer's are those of the lone sheet. A crystal's have r²SCAN's shift from spin–orbit coupling, which nothing else has, and a glass's lie in the tails of its bands. Against 10 measured activation energies of H₂'s reaction with dangling bonds and of the H's loss, with zero-point terms, HSE06 was 0.35 eV off on average (16% of their size). That missed our marks, but beat predicting no change between like cases. The others' mean misses were: HISS 0.36 eV (17%), r²SCAN 0.39 eV (18%). At the Si and Ge of a channel, its barriers counted from H₂ in the gas were on average 0.33 eV too low (21%), and its energies to free an H atom 0.48 eV too high (18%). Some of the measured barriers count from H₂ dissolved in the oxide, which could move that first error by 0.1 eV (6%) either way. Those are all in Si, SiGe, SiC or SiO₂, and no other material's, passivant's or step's energy was checked. r²SCAN's anharmonic X–H stretches were on average 2.6% from 12 measured ones, some of them on free surfaces. That failed our check, as it did no better between like cases than predicting no change. Against 10 measured levels of dangling bonds at Si and SiC under SiO₂, HSE06 was 0.58 eV off on average (28% of the gap). That failed our check, as it did no better between like cases than predicting no change. On Si its +1/0 levels were on average 0.31 eV too low (28%), and its 0/−1 levels 0.13 eV too high (12%). On SiC those of a C adatom over a second-layer C, which may not be the measured centre, were 2.01 eV too high (62%). On the hollow site, which was tried afterwards, its +1/0 level was 0.43 eV too low (13%), and its 0/−1 level 0.92 eV too high (28%). Against 46 measured levels of main-group defects in bulk crystals, placed in the middle of such stacks' channels, HSE06 gave a value for 43, and was 0.13 eV off on average (7% of the gap). That missed our marks, but beat predicting no change between like cases. Against 24 measured levels of transition metals placed likewise, HSE06 was 0.18 eV off on average (13% of the gap). That passed our check. Against 9 measured levels in insulators, which are less surely assigned, HSE06 gave a value for 7, and was 0.54 eV off on average (8% of the insulator's calculated gap), mostly too low. That missed our marks, but beat predicting no change between like cases. Against 36 measured valence offsets at insulators, HSE06 was 0.73 eV off on average (36% of their size), mostly too low. That missed our marks, but beat predicting no change between like cases. HSE06's isotropic hyperfine couplings were a median of 22% from 9 measured ones. That missed our marks, but beat predicting no change between like cases. For SiO₂ on the polar faces of 4H-SiC, the HSE06 barrier for holes from 4H-SiC into amorphous SiO₂, at its (0001) face, is 0.64 eV (23%) under the median of 4 laboratories' measurements, which span 1.1 eV. For SiO₂ on the polar faces of 4H-SiC, the HSE06 barrier for electrons from the valence edge of 4H-SiC into amorphous SiO₂, at its (0001) face, is 0.72 eV (12%) under one laboratory's measurement."], "members": [{"member": "2 F", "HSE06": -9.62, "HISS": -10.3, "r²SCAN": -9.91}, {"member": "2 H", "note": "In HSE06's charge +4 the passivant has left the vacancy's neighbours, and bonds only to O253 and O190. That charge's energies and levels are those of the open vacancy with the passivant beside it. In HSE06's charge +3 the passivant has left the vacancy's neighbours, and bonds only to O253 and O190. That charge's energies and levels are those of the open vacancy with the passivant beside it.", "HSE06": -1.37, "HISS": -1.6, "r²SCAN": -1.39}, {"member": "F", "note": "At mid-gap HSE06 has the charge 0 when bare, and +1 with the passivant. With the passivant: In charge +1 the atoms ended in different forms in HSE06 and r²SCAN, so part of their difference is one of structure.", "HSE06": -4.59, "HISS": -5.04, "r²SCAN": -4.55}, {"member": "H", "note": "At mid-gap HSE06 has the charge 0 when bare, and +1 with the passivant. In HSE06's charge +3 the passivant has left the vacancy's neighbours, and bonds only to O190. That charge's energies and levels are those of the open vacancy with the passivant beside it. In HSE06's charge +2 the passivant has left the vacancy's neighbours, and bonds only to O190. That charge's energies and levels are those of the open vacancy with the passivant beside it. With the passivant: In charge −1 the atoms ended in different forms in HSE06 and r²SCAN, so part of their difference is one of structure. With the passivant: In HSE06's charge −1 the defect's rebonding has left Si180 short of a bond, about 6 Å away and 1.4 Å into the 4H-SiC from interface 1, the Si face, (0001), of 4H-SiC under SiO₂. A carrier on such an atom counts as staying at the defect, but the place given and the model of the images don't follow it there. ", "HSE06": -0.45, "HISS": -0.69, "r²SCAN": -0.25}, {"member": "NH", "HSE06": -3.4, "HISS": -3.82, "r²SCAN": -3.53}], "agreement": {"margin": 0.05, "all methods": {"on_each_member's_sign": {"agree": 5, "disagree": 0}, "on_each_pair's_order": {"agree": 10, "disagree": 0}}, "HISS against HSE06": {"on_each_member's_sign": {"agree": 5, "disagree": 0}, "on_each_pair's_order": {"agree": 10, "disagree": 0}, "mean_difference": -0.404, "mean_absolute_difference_as_percent_of_the_mean_size": 10.4, "mean_absolute_difference_in_changes_between_members_as_percent_of_their_mean_size": 5.1}, "r²SCAN against HSE06": {"on_each_member's_sign": {"agree": 5, "disagree": 0}, "on_each_pair's_order": {"agree": 10, "disagree": 0}, "mean_difference": -0.04, "mean_absolute_difference_as_percent_of_the_mean_size": 3.5, "mean_absolute_difference_in_changes_between_members_as_percent_of_their_mean_size": 5.3}}}, {"quantity": "the level +3/+2 with the passivant, in eV over the valence edge of 4H-SiC", "methods_and_checks": ["Plane-wave PAW DFT, with waves that fade out about a cutoff of 510 eV and end at 561, the one k-point (¼, ¼, ¼) and 0.01 eV of Gaussian smearing. The meta-GGA r²SCAN and the screened hybrid HSE06 each relaxed all the atoms, at a fixed lattice. The learned potential PET-MAD proposed the forms. Each defect is in its lowest held charge, and a group such as OH is whole unless a note says otherwise. A layer's band edges are calculated apart, in the same functional on a k-mesh, and lined up by the potential at its inner atoms. They are the bulk material's, and lack a thin layer's confinement, though a monolayer's are those of the lone sheet. A crystal's have r²SCAN's shift from spin–orbit coupling, which nothing else has, and a glass's lie in the tails of its bands. Against 10 measured activation energies of H₂'s reaction with dangling bonds and of the H's loss, with zero-point terms, HSE06 was 0.35 eV off on average (16% of their size). That missed our marks, but beat predicting no change between like cases. The others' mean misses were: HISS 0.36 eV (17%), r²SCAN 0.39 eV (18%). At the Si and Ge of a channel, its barriers counted from H₂ in the gas were on average 0.33 eV too low (21%), and its energies to free an H atom 0.48 eV too high (18%). Some of the measured barriers count from H₂ dissolved in the oxide, which could move that first error by 0.1 eV (6%) either way. Those are all in Si, SiGe, SiC or SiO₂, and no other material's, passivant's or step's energy was checked. r²SCAN's anharmonic X–H stretches were on average 2.6% from 12 measured ones, some of them on free surfaces. That failed our check, as it did no better between like cases than predicting no change. Against 10 measured levels of dangling bonds at Si and SiC under SiO₂, HSE06 was 0.58 eV off on average (28% of the gap). That failed our check, as it did no better between like cases than predicting no change. On Si its +1/0 levels were on average 0.31 eV too low (28%), and its 0/−1 levels 0.13 eV too high (12%). On SiC those of a C adatom over a second-layer C, which may not be the measured centre, were 2.01 eV too high (62%). On the hollow site, which was tried afterwards, its +1/0 level was 0.43 eV too low (13%), and its 0/−1 level 0.92 eV too high (28%). Against 46 measured levels of main-group defects in bulk crystals, placed in the middle of such stacks' channels, HSE06 gave a value for 43, and was 0.13 eV off on average (7% of the gap). That missed our marks, but beat predicting no change between like cases. Against 24 measured levels of transition metals placed likewise, HSE06 was 0.18 eV off on average (13% of the gap). That passed our check. Against 9 measured levels in insulators, which are less surely assigned, HSE06 gave a value for 7, and was 0.54 eV off on average (8% of the insulator's calculated gap), mostly too low. That missed our marks, but beat predicting no change between like cases. Against 36 measured valence offsets at insulators, HSE06 was 0.73 eV off on average (36% of their size), mostly too low. That missed our marks, but beat predicting no change between like cases. HSE06's isotropic hyperfine couplings were a median of 22% from 9 measured ones. That missed our marks, but beat predicting no change between like cases. For SiO₂ on the polar faces of 4H-SiC, the HSE06 barrier for holes from 4H-SiC into amorphous SiO₂, at its (0001) face, is 0.64 eV (23%) under the median of 4 laboratories' measurements, which span 1.1 eV. For SiO₂ on the polar faces of 4H-SiC, the HSE06 barrier for electrons from the valence edge of 4H-SiC into amorphous SiO₂, at its (0001) face, is 0.72 eV (12%) under one laboratory's measurement."], "members": [{"member": "2 H", "note": "In HSE06 these two charges are never the lowest together. In HSE06's charge +4 the passivant has left the vacancy's neighbours, and bonds only to O253 and O190. That charge's energies and levels are those of the open vacancy with the passivant beside it. In HSE06's charge +3 the passivant has left the vacancy's neighbours, and bonds only to O253 and O190. That charge's energies and levels are those of the open vacancy with the passivant beside it.", "HSE06": -2.65, "HISS": -2.52, "TASK": -3.48, "r²SCAN": -3.06}, {"member": "H", "note": "In HSE06 these two charges are never the lowest together. In HSE06's charge +3 the passivant has left the vacancy's neighbours, and bonds only to O190. That charge's energies and levels are those of the open vacancy with the passivant beside it. In HSE06's charge +2 the passivant has left the vacancy's neighbours, and bonds only to O190. That charge's energies and levels are those of the open vacancy with the passivant beside it. With the passivant: In charge −1 the atoms ended in different forms in HSE06 and r²SCAN, so part of their difference is one of structure. With the passivant: In HSE06's charge −1 the defect's rebonding has left Si180 short of a bond, about 6 Å away and 1.4 Å into the 4H-SiC from interface 1, the Si face, (0001), of 4H-SiC under SiO₂. A carrier on such an atom counts as staying at the defect, but the place given and the model of the images don't follow it there. ", "HSE06": 0.65, "HISS": 0.94, "TASK": 0.24, "r²SCAN": 0.14}], "agreement": {"margin": 0.05, "HISS against HSE06": {"on_each_member's_sign": {"agree": 2, "disagree": 0}, "on_each_pair's_order": {"agree": 1, "disagree": 0}, "mean_difference": 0.21, "mean_absolute_difference_as_percent_of_the_mean_size": 12.7, "mean_absolute_difference_in_changes_between_members_as_percent_of_their_mean_size": 4.8}, "TASK against HSE06": {"on_each_member's_sign": {"agree": 2, "disagree": 0}, "on_each_pair's_order": {"agree": 1, "disagree": 0}, "mean_difference": -0.62, "mean_absolute_difference_as_percent_of_the_mean_size": 37.6, "mean_absolute_difference_in_changes_between_members_as_percent_of_their_mean_size": 12.7}, "r²SCAN against HSE06": {"on_each_member's_sign": {"agree": 2, "disagree": 0}, "on_each_pair's_order": {"agree": 1, "disagree": 0}, "mean_difference": -0.46, "mean_absolute_difference_as_percent_of_the_mean_size": 27.9, "mean_absolute_difference_in_changes_between_members_as_percent_of_their_mean_size": 3.0}}}, {"quantity": "the level +1/0 with the passivant, in eV over the valence edge of 4H-SiC", "methods_and_checks": ["Plane-wave PAW DFT, with waves that fade out about a cutoff of 510 eV and end at 561, the one k-point (¼, ¼, ¼) and 0.01 eV of Gaussian smearing. The meta-GGA r²SCAN and the screened hybrid HSE06 each relaxed all the atoms, at a fixed lattice. The learned potential PET-MAD proposed the forms. Each defect is in its lowest held charge, and a group such as OH is whole unless a note says otherwise. A layer's band edges are calculated apart, in the same functional on a k-mesh, and lined up by the potential at its inner atoms. They are the bulk material's, and lack a thin layer's confinement, though a monolayer's are those of the lone sheet. A crystal's have r²SCAN's shift from spin–orbit coupling, which nothing else has, and a glass's lie in the tails of its bands. Against 10 measured activation energies of H₂'s reaction with dangling bonds and of the H's loss, with zero-point terms, HSE06 was 0.35 eV off on average (16% of their size). That missed our marks, but beat predicting no change between like cases. The others' mean misses were: HISS 0.36 eV (17%), r²SCAN 0.39 eV (18%). At the Si and Ge of a channel, its barriers counted from H₂ in the gas were on average 0.33 eV too low (21%), and its energies to free an H atom 0.48 eV too high (18%). Some of the measured barriers count from H₂ dissolved in the oxide, which could move that first error by 0.1 eV (6%) either way. Those are all in Si, SiGe, SiC or SiO₂, and no other material's, passivant's or step's energy was checked. r²SCAN's anharmonic X–H stretches were on average 2.6% from 12 measured ones, some of them on free surfaces. That failed our check, as it did no better between like cases than predicting no change. Against 10 measured levels of dangling bonds at Si and SiC under SiO₂, HSE06 was 0.58 eV off on average (28% of the gap). That failed our check, as it did no better between like cases than predicting no change. On Si its +1/0 levels were on average 0.31 eV too low (28%), and its 0/−1 levels 0.13 eV too high (12%). On SiC those of a C adatom over a second-layer C, which may not be the measured centre, were 2.01 eV too high (62%). On the hollow site, which was tried afterwards, its +1/0 level was 0.43 eV too low (13%), and its 0/−1 level 0.92 eV too high (28%). Against 46 measured levels of main-group defects in bulk crystals, placed in the middle of such stacks' channels, HSE06 gave a value for 43, and was 0.13 eV off on average (7% of the gap). That missed our marks, but beat predicting no change between like cases. Against 24 measured levels of transition metals placed likewise, HSE06 was 0.18 eV off on average (13% of the gap). That passed our check. Against 9 measured levels in insulators, which are less surely assigned, HSE06 gave a value for 7, and was 0.54 eV off on average (8% of the insulator's calculated gap), mostly too low. That missed our marks, but beat predicting no change between like cases. Against 36 measured valence offsets at insulators, HSE06 was 0.73 eV off on average (36% of their size), mostly too low. That missed our marks, but beat predicting no change between like cases. HSE06's isotropic hyperfine couplings were a median of 22% from 9 measured ones. That missed our marks, but beat predicting no change between like cases. For SiO₂ on the polar faces of 4H-SiC, the HSE06 barrier for holes from 4H-SiC into amorphous SiO₂, at its (0001) face, is 0.64 eV (23%) under the median of 4 laboratories' measurements, which span 1.1 eV. For SiO₂ on the polar faces of 4H-SiC, the HSE06 barrier for electrons from the valence edge of 4H-SiC into amorphous SiO₂, at its (0001) face, is 0.72 eV (12%) under one laboratory's measurement."], "members": [{"member": "F", "note": "With the passivant: In charge +1 the atoms ended in different forms in HSE06 and r²SCAN, so part of their difference is one of structure.", "HSE06": 2.62, "HISS": 2.99, "TASK": 1.96, "r²SCAN": 2.09}, {"member": "H", "note": "In HSE06's charge +3 the passivant has left the vacancy's neighbours, and bonds only to O190. That charge's energies and levels are those of the open vacancy with the passivant beside it. In HSE06's charge +2 the passivant has left the vacancy's neighbours, and bonds only to O190. That charge's energies and levels are those of the open vacancy with the passivant beside it. With the passivant: In charge −1 the atoms ended in different forms in HSE06 and r²SCAN, so part of their difference is one of structure. With the passivant: In HSE06's charge −1 the defect's rebonding has left Si180 short of a bond, about 6 Å away and 1.4 Å into the 4H-SiC from interface 1, the Si face, (0001), of 4H-SiC under SiO₂. A carrier on such an atom counts as staying at the defect, but the place given and the model of the images don't follow it there. ", "HSE06": 2.56, "HISS": 2.93, "TASK": 1.86, "r²SCAN": 2.02}], "agreement": {"margin": 0.05, "HISS against HSE06": {"on_each_member's_sign": {"agree": 2, "disagree": 0}, "on_each_pair's_order": {"agree": 1, "disagree": 0}, "mean_difference": 0.37, "mean_absolute_difference_as_percent_of_the_mean_size": 14.3, "mean_absolute_difference_in_changes_between_members_as_percent_of_their_mean_size": 0.0}, "TASK against HSE06": {"on_each_member's_sign": {"agree": 2, "disagree": 0}, "on_each_pair's_order": {"agree": 1, "disagree": 0}, "mean_difference": -0.68, "mean_absolute_difference_as_percent_of_the_mean_size": 26.3, "mean_absolute_difference_in_changes_between_members_as_percent_of_their_mean_size": 66.7}, "r²SCAN against HSE06": {"on_each_member's_sign": {"agree": 2, "disagree": 0}, "on_each_pair's_order": {"agree": 1, "disagree": 0}, "mean_difference": -0.535, "mean_absolute_difference_as_percent_of_the_mean_size": 20.7, "mean_absolute_difference_in_changes_between_members_as_percent_of_their_mean_size": 16.7}}}, {"quantity": "the level 0/−1 with the passivant, in eV over the valence edge of 4H-SiC", "methods_and_checks": ["Plane-wave PAW DFT, with waves that fade out about a cutoff of 510 eV and end at 561, the one k-point (¼, ¼, ¼) and 0.01 eV of Gaussian smearing. The meta-GGA r²SCAN and the screened hybrid HSE06 each relaxed all the atoms, at a fixed lattice. The learned potential PET-MAD proposed the forms. Each defect is in its lowest held charge, and a group such as OH is whole unless a note says otherwise. A layer's band edges are calculated apart, in the same functional on a k-mesh, and lined up by the potential at its inner atoms. They are the bulk material's, and lack a thin layer's confinement, though a monolayer's are those of the lone sheet. A crystal's have r²SCAN's shift from spin–orbit coupling, which nothing else has, and a glass's lie in the tails of its bands. Against 10 measured activation energies of H₂'s reaction with dangling bonds and of the H's loss, with zero-point terms, HSE06 was 0.35 eV off on average (16% of their size). That missed our marks, but beat predicting no change between like cases. The others' mean misses were: HISS 0.36 eV (17%), r²SCAN 0.39 eV (18%). At the Si and Ge of a channel, its barriers counted from H₂ in the gas were on average 0.33 eV too low (21%), and its energies to free an H atom 0.48 eV too high (18%). Some of the measured barriers count from H₂ dissolved in the oxide, which could move that first error by 0.1 eV (6%) either way. Those are all in Si, SiGe, SiC or SiO₂, and no other material's, passivant's or step's energy was checked. r²SCAN's anharmonic X–H stretches were on average 2.6% from 12 measured ones, some of them on free surfaces. That failed our check, as it did no better between like cases than predicting no change. Against 10 measured levels of dangling bonds at Si and SiC under SiO₂, HSE06 was 0.58 eV off on average (28% of the gap). That failed our check, as it did no better between like cases than predicting no change. On Si its +1/0 levels were on average 0.31 eV too low (28%), and its 0/−1 levels 0.13 eV too high (12%). On SiC those of a C adatom over a second-layer C, which may not be the measured centre, were 2.01 eV too high (62%). On the hollow site, which was tried afterwards, its +1/0 level was 0.43 eV too low (13%), and its 0/−1 level 0.92 eV too high (28%). Against 46 measured levels of main-group defects in bulk crystals, placed in the middle of such stacks' channels, HSE06 gave a value for 43, and was 0.13 eV off on average (7% of the gap). That missed our marks, but beat predicting no change between like cases. Against 24 measured levels of transition metals placed likewise, HSE06 was 0.18 eV off on average (13% of the gap). That passed our check. Against 9 measured levels in insulators, which are less surely assigned, HSE06 gave a value for 7, and was 0.54 eV off on average (8% of the insulator's calculated gap), mostly too low. That missed our marks, but beat predicting no change between like cases. Against 36 measured valence offsets at insulators, HSE06 was 0.73 eV off on average (36% of their size), mostly too low. That missed our marks, but beat predicting no change between like cases. HSE06's isotropic hyperfine couplings were a median of 22% from 9 measured ones. That missed our marks, but beat predicting no change between like cases. For SiO₂ on the polar faces of 4H-SiC, the HSE06 barrier for holes from 4H-SiC into amorphous SiO₂, at its (0001) face, is 0.64 eV (23%) under the median of 4 laboratories' measurements, which span 1.1 eV. For SiO₂ on the polar faces of 4H-SiC, the HSE06 barrier for electrons from the valence edge of 4H-SiC into amorphous SiO₂, at its (0001) face, is 0.72 eV (12%) under one laboratory's measurement."], "members": [{"member": "F", "note": "With the passivant: In charge +1 the atoms ended in different forms in HSE06 and r²SCAN, so part of their difference is one of structure.", "HSE06": 2.98, "HISS": 3.54, "TASK": 2.94, "r²SCAN": 2.51}, {"member": "H", "note": "In HSE06's charge +3 the passivant has left the vacancy's neighbours, and bonds only to O190. That charge's energies and levels are those of the open vacancy with the passivant beside it. In HSE06's charge +2 the passivant has left the vacancy's neighbours, and bonds only to O190. That charge's energies and levels are those of the open vacancy with the passivant beside it. With the passivant: In charge −1 the atoms ended in different forms in HSE06 and r²SCAN, so part of their difference is one of structure. With the passivant: In HSE06's charge −1 the defect's rebonding has left Si180 short of a bond, about 6 Å away and 1.4 Å into the 4H-SiC from interface 1, the Si face, (0001), of 4H-SiC under SiO₂. A carrier on such an atom counts as staying at the defect, but the place given and the model of the images don't follow it there. ", "HSE06": 3.12, "HISS": 3.58, "TASK": 3.2, "r²SCAN": 2.77}], "agreement": {"margin": 0.05, "HISS against HSE06": {"on_each_member's_sign": {"agree": 2, "disagree": 0}, "on_each_pair's_order": {"agree": 0, "disagree": 0, "too_close_to_tell": 1}, "mean_difference": 0.51, "mean_absolute_difference_as_percent_of_the_mean_size": 16.7, "mean_absolute_difference_in_changes_between_members_as_percent_of_their_mean_size": 71.4}, "TASK against HSE06": {"on_each_member's_sign": {"agree": 2, "disagree": 0}, "on_each_pair's_order": {"agree": 1, "disagree": 0}, "mean_difference": 0.02, "mean_absolute_difference_as_percent_of_the_mean_size": 2.0, "mean_absolute_difference_in_changes_between_members_as_percent_of_their_mean_size": 85.7}, "r²SCAN against HSE06": {"on_each_member's_sign": {"agree": 2, "disagree": 0}, "on_each_pair's_order": {"agree": 1, "disagree": 0}, "mean_difference": -0.41, "mean_absolute_difference_as_percent_of_the_mean_size": 13.4, "mean_absolute_difference_in_changes_between_members_as_percent_of_their_mean_size": 85.7}}}]}